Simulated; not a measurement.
{"formula": "AgPdTi2F11", "space_group": "C2/m", "property": "band gap and magnetic moments under pressure", "method": {"name": "r²SCAN, from cells of slightly less and more volume with the shape and atoms relaxed, at 0 K", "program": "dft", "known_error": "In our tests of r²SCAN on nine mostly stiff crystals without moments, the gap's dE/d ln V was on average 1.0 eV from the measured one and its dE/dP 7 meV per GPa, though a soft crystal's error per GPa can be many times that, and those tests say nothing of a magnet's slopes."}, "notes": ["The remaining notes are on the crystal's structure and ground state.", "r²SCAN can choose the wrong magnetic order, or give one to a crystal that really has none."], "caution": "Some of these results are doubtful; see the notes after them.", "structure": {"cell": {"a": 9.153, "b": 6.783, "c": 7.443, "beta": 116.29}, "sites": [["Ag", "2a", 0, 0, 0], ["Pd", "2c", 0, 0, 0.5], ["Ti", "4i", 0.493, 0, 0.7641], ["F", "2d", 0, 0.5, 0.5], ["F", "4g", 0, 0.3392, 0], ["F", "4i", 0.2651, 0, 0.6575], ["F", "4i", 0.288, 0, 0.1107], ["F", "8j", 0.0178, 0.2236, 0.3043]], "relaxed_in": "r²SCAN", "starting_structure": "a calculated one from the Open Quantum Materials Database"}, "values": {"gap_slope_with_pressure_meV_per_GPa": null, "gap_slope_with_log_volume_eV": null, "least_direct_gap_slope_with_log_volume_eV": null, "log_moment_slope_with_log_volume": null, "hydrostatic_bulk_modulus_GPa": null}, "ground_state": {"method": "r²SCAN", "program": "dft", "energy_above_hull_meV_per_atom": 31, "band_gap_eV": 1.25, "magnetic_order": "antiferromagnetic"}, "notes_on_the_results": {"notes": ["Under pressure the cell has a strain that costs next to nothing, so no slope is given.", "Its elastic constants didn't settle whether the structure is mechanically stable, and these results are for it with its symmetry kept.", "The remaining notes are on the crystal's structure and ground state.", "Without a U, the gap in r²SCAN of a compound with moments on an open d shell can be several times too narrow."]}, "run_times": {"this_property": ["r²SCAN relaxation in a fixed cell, 7 runs (30 atoms, 112 k-points, spin-polarised): from 2.3 min (5 steps) to 5.3 min (8 steps) on 16 vCPUs (AMD EPYC), summing to 25 min."]}}